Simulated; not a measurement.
{"formula": "V2CoNi", "space_group": "P4/mmm", "property": "optical response and colour of a metal", "method": {"name": "r²SCAN", "program": "dft", "known_error": "In our tests on 21 metals, its reflectance near 633 nm missed the measured one by 4 percentage points in the median, but by 19 to 28 in copper, TiN and AuAl₂, and in an earlier test by 38 in VN."}, "notes": ["The spectrum is that of independent particles, without local fields or spin–orbit coupling. The free electrons' damping isn't calculated, but taken as 0.1 eV. The transitions between bands are smeared by 0.1 eV, and their lifetimes, which would smooth peaks and dips, are left out.", "A reflectance is a flat surface's at normal incidence, and the colour is that of its mirror reflection in daylight. They and ε are means over polarisations. The film is free-standing and has that mean ε, and the sunlight is AM1.5G. The sphere is far smaller than the wavelength, and a value for a range is a mean over photon energy. The dip is the lowest clear local minimum from 390 to 750 nm, and its place is only rough.", "These are the figures of the magnetic order that is given, and can change much with that order. The plasma energy and colour can be far off if the moments are false.", "The lowest plasmon is taken as the first energy at which ε₁ rises through zero with an ε₂ under 2, or under 5 if that zero is sharp. The strongest peak of energy loss can lie far higher. Over 8 eV ε₁ often grazes zero, so the plasmon can be many eV wide, and another zero could have counted. Its energy hasn't been tested against measurement.", "The remaining notes are on the crystal's structure and ground state.", "r²SCAN puts the magnetic metals Cr, Fe and Co too low in energy beside many of their compounds, so one that has been made can seem unstable, most of all where that element is among its competing phases.", "r²SCAN can give a metal moments that are too large, or that the real one lacks, and can choose the wrong order."], "structure": {"cell": {"a": 3.6, "c": 3.58}, "sites": [["V", "2e", 0, 0.5, 0.5], ["Co", "1a", 0, 0, 0], ["Ni", "1c", 0.5, 0.5, 0]], "relaxed_in": "r²SCAN", "starting_structure": "a calculated one from the Alexandria database"}, "values": {"unscreened_plasma_energy_of_free_electrons_eV": 5.4, "least_unscreened_plasma_energy_over_polarisations_eV": 4.67, "polarisation_of_plasmon_and_onset": "across c", "lowest_plasmon_eV": 14.57, "interband_onset_eV": null, "reflectance_percent": {"450 nm": 59, "550 nm": 62, "633 nm": 61, "650 nm": 61}, "permittivity_at_633_nm": {"ε1": -0.3, "ε2": 31}, "dip_in_reflectance": {"wavelength_nm": 430, "reflectance_percent": 58}, "interband_ε2": {"0.5 eV": 55, "0.75 eV": 47, "1 eV": 49, "1.25 eV": 46, "1.5 eV": 37, "2 eV": 31, "3 eV": 23, "5 eV": 9.6}, "plasmonic_quality_−ε1/ε2_at_633_nm": 0.01, "colour_CIELAB": {"L*": 83, "a*": -2, "b*": 2, "C*": 3}, "sunlight_absorbed_by_an_opaque_piece_percent": 35, "daylight_through_a_10_nm_film_percent": 13, "width_of_hyperbolic_range_eV": 0.0, "absorption_of_a_small_sphere_in_water_um2_per_um3": {"400 to 700 nm": 9.9, "700 to 1350 nm": 3.6}, "mean_interband_ε2_from_800_to_2500_nm": 46}, "ground_state": {"method": "r²SCAN", "program": "dft", "energy_above_hull_meV_per_atom": 63, "magnetic_order": "antiferromagnetic"}, "notes_on_the_results": {"notes": ["The free electrons' plasma energy is 5.40 eV (5.7 across c and 4.7 along c). The plasmon is given for light polarised across c, where the crystal conducts best. With the transitions between bands, the lowest plasmon lies at 14.57 eV, where that polarisation's ε₁ rises through zero and ε₂, with the free electrons' part, is 1.2.", "Up to 8 eV, the mean ε₂ of the transitions between bands has a local peak of 5.1 at 7.0 eV. For light polarised across c, the ε₂ of the transitions between bands is already over 1 at 0.3 eV, the lowest energy that is looked at, so no onset is given. A clear window, in which it stays under 1 just above the plasmon, is looked for only where the plasmon lies under 5 eV.", "At 633 nm, by axis, ε is −2.0 + 32i across c and 3.0 + 28i along c. Depending on the polarisation, it reflects 62% across c and 57% along c, a contrast of 5 points.", "The absorption of a small sphere of it in water has no strong, clear peak between 0.5 and 5 eV, but rises to 51 μm² per μm³ by 5 eV. The sphere's plasmon needs ε₁ near −3.5 and a small ε₂.", "From 2.53 eV to 3.26 eV, ε₁ is negative for one polarisation and positive for another, and that is the widest of several such stretches. But to count as hyperbolic it has to be larger in size than ε₂ in both, and no such range is 0.05 eV wide. Within that stretch it comes nearest at 3.04 eV, where ε is −6.1 + 23i across c and 1.9 + 23i along c."]}, "run_times": {"this_property": ["r²SCAN single point with independent-particle optics (8 atoms, 2,352 k-points, 1,176-point k-mesh for the optics, 135 bands, k·p interpolation between the k-points, spin-polarised): 98 s on 16 vCPUs (AMD EPYC)."]}}